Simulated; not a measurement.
{"formula": "Ba2SnP2", "space_group": "P2_1/c", "property": "refractive index and optical absorption", "method": {"name": "r²SCAN+rVV10 by independent particles, moved to HSE06's gap, without excitons, local fields, phonons or spin–orbit coupling", "program": "dft", "known_error": "In our tests on 54 crystals with direct gaps over 1.2 eV, it missed the refractive index measured below the gap by 3% on average, while Abbe numbers were about a quarter too high, and absorption near the edge was often only half the measured."}, "notes": ["Coordinates of k are in the reciprocal axes of the conventional cell."], "caution": "The crystal's structure or ground state is in some doubt; see the notes after the results.", "structure": {"cell": {"a": 8.768, "b": 9.68, "c": 7.669, "beta": 104.73}, "sites": [["Ba", "4e", 0.0135, 0.1362, 0.2614], ["Ba", "4e", 0.4527, 0.6596, 0.0835], ["Sn", "4e", 0.3448, 0.051, 0.9869], ["P", "4e", 0.2184, 0.6136, 0.6569], ["P", "4e", 0.2434, 0.1098, 0.6611]], "relaxed_in": "r²SCAN+rVV10", "starting_structure": "a guess, made by putting other elements into another crystal's structure, and relaxing or resizing it with learned potentials"}, "values": {"refractive_index_at_long_wavelengths": 3.36, "electronic_permittivity": 11.3, "refractive_index_at_589_nm": 3.79, "refractive_index_at_589_nm_by_polarisation": {"perpendicular to the bc plane": 3.08, "along c": 4.09, "along b": 4.1}, "birefringence_at_long_wavelengths": 0.208, "birefringence_at_589_nm": 1.024, "abbe_number": null, "onset_of_direct_absorption_at_1_per_μm_eV": 0.89, "onset_above_band_gap_eV": 0.11, "onset_of_direct_absorption_at_10_per_μm_eV": 1.4, "direct_absorption_at_589_nm_per_μm": 24, "efficiency_of_an_ideal_solar_cell_0.5_μm_thick_by_direct_absorption_percent": 23.3}, "ground_state": {"method": "r²SCAN+rVV10", "program": "dft", "energy_above_hull_meV_per_atom": 26, "magnetic_order": "none"}, "notes_on_the_results": {"notes": ["Every transition is moved up by 0.22 eV, which makes the least direct gap 0.81 eV, as in HSE06. The band gap in HSE06 is 0.78 eV, and without phonons nothing is absorbed between the two.", "The transition across r²SCAN+rVV10's least direct gap, at a point near k = (0.37, 0, −0.27), is weak: its Kane energy 2|p|²/m is 0.26 eV, as a mean over polarisations. The first transition at that point whose mean Kane energy is 1 eV or more lies 0.91 eV higher.", "Some polarisation reaches 1 per μm at 0.82 eV, and at 1.25 eV all of them do, a spread of 0.43 eV. The first polarisation lies along b and the last at 25° from c, 90° apart.", "Up to 8 eV, the mean ε₂, smoothed, has a peak of 10 at 4.5 eV.", "Light of 589 nm lies above the direct gap, so the index there is the real part of a complex one, which we haven't tested and which can change fast with the wavelength. The mean index doesn't rise from 656 nm to 486, where it is 3.66 and 3.20, so it has no Abbe number.", "Sunlight (AM1.5G) offers 55.7 mA/cm² above the band gap of 0.78 eV, of which a film 500 nm thick on a mirror, with no reflection at its front, absorbs 51.1. With only the radiative loss of a perfect absorber with that gap, a film's efficiency would be 23.3%.", "The onsets share the error of HSE06's gap. In our tests on 27 semiconductors to which it gave under 1 eV, HSE06 missed the measured gap by 0.2 eV on average.", "The remaining notes are on the crystal's structure and ground state.", "At its size, the gap in r²SCAN+rVV10 is typically 20 to 40% too narrow, by our tests, and can be under half the real one."]}, "run_times": {"this_property": ["HSE06 single point with band energies (20 atoms, 24 k-points, bands at 8 k-points): 35 s on 32 vCPUs (AMD EPYC).", "r²SCAN+rVV10 single point with independent-particle optics, 2 runs (20 atoms, 60 k-points): 32 s (1 k-point for the optics, 73 empty bands) and 14 min (149 empty bands) on 16 vCPUs (AMD EPYC).", "Together these used 4.2 vCPU-hours."]}}